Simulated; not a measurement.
{"formula": "Mg3RhIn3", "space_group": "C2/m", "property": "optical response and colour of a metal", "method": {"name": "r²SCAN", "program": "dft", "known_error": "In our tests on 21 metals, its reflectance near 633 nm missed the measured one by 4 percentage points in the median, but by 19 to 28 in copper, TiN and AuAl₂, and in an earlier test by 38 in VN."}, "notes": ["The spectrum is that of independent particles, without local fields or spin–orbit coupling. The free electrons' damping isn't calculated, but taken as 0.1 eV. The transitions between bands are smeared by 0.1 eV, and their lifetimes, which would smooth peaks and dips, are left out.", "A reflectance is a flat surface's at normal incidence, and the colour is that of its mirror reflection in daylight. They and ε are means over polarisations. The film is free-standing and has that mean ε, and the sunlight is AM1.5G. The sphere is far smaller than the wavelength, and a value for a range is a mean over photon energy.", "The lowest plasmon is taken as the first energy at which ε₁ rises through zero with an ε₂ under 2, or under 5 if that zero is sharp. The strongest peak of energy loss can lie far higher. Over 8 eV ε₁ often grazes zero, so the plasmon can be many eV wide, and another zero could have counted. Its energy hasn't been tested against measurement."], "values": {"unscreened_plasma_energy_of_free_electrons_eV": 4.62, "least_unscreened_plasma_energy_over_polarisations_eV": 3.6, "polarisation_of_plasmon_and_onset": "in the direction in which the crystal conducts best", "lowest_plasmon_eV": 12.06, "interband_onset_eV": null, "reflectance_percent": {"450 nm": 68, "550 nm": 66, "633 nm": 66, "650 nm": 67}, "permittivity_at_633_nm": {"ε1": -11, "ε2": 24}, "interband_ε2": {"0.5 eV": 86, "0.75 eV": 61, "1 eV": 48, "1.25 eV": 37, "1.5 eV": 34, "2 eV": 24, "3 eV": 13, "5 eV": 3.7}, "plasmonic_quality_−ε1/ε2_at_633_nm": 0.44, "colour_CIELAB": {"L*": 85, "a*": 0, "b*": -1, "C*": 1}, "sunlight_absorbed_by_an_opaque_piece_percent": 30, "daylight_through_a_10_nm_film_percent": 17, "width_of_hyperbolic_range_eV": 0.0, "absorption_of_a_small_sphere_in_water_um2_per_um3": {"400 to 700 nm": 12, "700 to 1350 nm": 3.4}, "mean_interband_ε2_from_800_to_2500_nm": 50}, "structure": {"cell": {"a": 10.934, "b": 3.337, "c": 16.727, "beta": 105.38}, "sites": [["Mg", "4i", -0.0007, 0, 0.373], ["Mg", "4i", 0.1314, 0, 0.9259], ["Mg", "4i", 0.2519, 0, 0.2535], ["Rh", "4i", 0.3008, 0, 0.6352], ["In", "4i", 0.3533, 0, 0.4747], ["In", "4i", 0.3889, 0, 0.9211], ["In", "4i", 0.4948, 0, 0.7763]], "relaxed_in": "r²SCAN", "starting_structure": "a guess, made by putting other elements into a known structure and scaling its cell"}, "ground_state": {"method": "r²SCAN", "program": "dft", "energy_above_hull_meV_per_atom": 47, "magnetic_order": "none"}, "notes_on_the_results": {"notes": ["The free electrons' plasma energy is 4.62 eV (5.4 along b, 4.7 along c and 3.6 perpendicular to the bc plane). The plasmon is given for light polarised in the direction in which the crystal conducts best. With the transitions between bands, the lowest plasmon lies at 12.06 eV, where that polarisation's ε₁ rises through zero and ε₂, with the free electrons' part, is 0.57.", "For light polarised in the direction in which the crystal conducts best, the ε₂ of the transitions between bands is already over 1 at 0.3 eV, the lowest energy that is looked at, so no onset is given. A clear window, in which it stays under 1 just above the plasmon, is looked for only where the plasmon lies under 5 eV.", "At 633 nm, depending on the polarisation, the reflectance runs from 64 to 70%, a contrast of 7 points by the unrounded values.", "The absorption of a small sphere of it in water has no strong, clear peak between 0.5 and 5 eV, but rises to 123 μm² per μm³ by 5 eV. The sphere's plasmon needs ε₁ near −3.5 and a small ε₂.", "From 0.62 eV to 1.52 eV, ε₁ is negative for one polarisation and positive for another. But to count as hyperbolic it has to be larger in size than ε₂ in both, and no such range is 0.05 eV wide. Within that stretch it comes nearest at 1.24 eV, where ε is −26 + 34i along b and 14 + 38i at 34° from a."]}, "run_times": {"this_property": ["r²SCAN single point with independent-particle optics (14 atoms, 216 k-points, 108-point k-mesh for the optics, 182 bands, k·p interpolation between the k-points): 56 s on 16 vCPUs (Intel Xeon)."]}}